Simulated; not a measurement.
{"formula": "C16H8Br6IS12", "space_group": "P-1", "property": "relaxed structure and formation energy", "method": {"name": "r²SCAN+rVV10", "program": "dft", "known_error": "On molecular and organic crystals with hydrogen in our tests, none with a Hubbard U, it put 14 formation energies 0.1 eV per atom below their measured enthalpies, and made volumes 5% too small, on average. Its competing phases and elements may have used any of our builds. Put on one zero, their energies agreed within 0.13 meV per atom in nine of ten, but about one magnetic run in fifty ended in another state."}, "notes": ["The values with spin–orbit coupling rest on a further run, with no atom moved. All the others leave it out.", "The hull is built from a list of measured and predicted phases of these elements, in the same method. Most of those were relaxed by a learned potential and then loosely by DFT, which in a few left the potential's cell as it was.", "The states at the Fermi level are averaged over about 0.1 eV.", "The cohesive energy is relative to free atoms, and not to free molecules.", "An organic compound can lie far above the hull and still keep, since its bonds change only over high barriers.", "The groups are judged by their atoms' distances, and leave out bonds to metals.", "A label such as C1 counts that element's sites, in the structure's order.", "Our list of phases has no other structure of this formula, so none was compared."], "values": {"formation_energy_eV_per_atom": 0.15, "energy_above_hull_meV_per_atom": 241, "cohesive_energy_eV_per_atom": 4.25, "band_gap_eV": 0.0, "states_at_fermi_level_per_eV_per_atom": 0.11, "unenhanced_sommerfeld_coefficient_mJ_per_K2_per_mol_of_atoms": 0.27, "density_g_per_cm3": 2.73, "volume_Å3_per_atom": 16.88, "magnetic_order": "none", "formation_energy_with_spin_orbit_eV_per_atom": 0.151, "band_gap_with_spin_orbit_eV": 0.0, "states_at_fermi_level_with_spin_orbit_per_eV_per_atom": 0.11, "covalent_groups_of_non_metals_per_formula_unit": {"C8H4Br2S6": 2, "IBr2": 1}, "dimensions_of_bonding": 0, "is_polar": false, "nearest_neighbours_Å": {"C–H": 1.09, "C–C": 1.35, "C–S": 1.73, "C–Br": 1.86, "I–Br": 2.72}, "neighbours": {"C1, C5, C6 and C8": "1 C at 1.36 to 1.37 Å and 2 S at 1.73 to 1.75 Å", "C2 and C3": "2 H at 1.09 Å (109° apart), 1 C at 1.51 Å and 1 S at 1.81 Å (C–C–S 113 to 114°)", "C4 and C7": "1 C at 1.35 Å, 1 S at 1.74 Å and 1 Br at 1.86 to 1.87 Å", "H1, H2, H3 and H4": "1 C at 1.09 Å", "S1, S2, S3, S4, S5 and S6": "2 C at 1.73 to 1.81 Å (95 to 103° apart)", "I": "2 Br at 2.72 Å (180° apart)", "Br1 and Br3": "1 C at 1.86 to 1.87 Å", "Br2": "1 I at 2.72 Å"}, "lowest_mixture_of_other_formulas": [{"formula": "C", "share_of_atoms": 0.372}, {"formula": "S", "share_of_atoms": 0.252}, {"formula": "HBr", "space_group": "Cmc2_1", "share_of_atoms": 0.209, "formation_energy_eV_per_atom": -0.264, "structure_is_from": "the Materials Project"}, {"formula": "H3SBr", "space_group": "R3m", "share_of_atoms": 0.136, "formation_energy_eV_per_atom": -0.253, "structure_is_from": "OQMD"}, {"formula": "I3Br", "space_group": "Pmmn", "share_of_atoms": 0.031, "formation_energy_eV_per_atom": -0.052, "structure_is_by_analogy": true}], "energy_above_that_mixture_meV_per_atom": 241}, "measured": ["Measured at an unlisted temperature: a = 6.703 Å, b = 7.459 Å, c = 15.789 Å, α = 95.60°, β = 98.47° and γ = 104.20° (J. Mater. Chem., 2001; COD 7204068). The relaxed volume is 3.2% smaller. In the measured cell, the relaxed fractional coordinates put every atom but H within 0.06 Å of its measured place, and every H within 0.22 Å. A measured place of H is often rough, above all where it was found with X-rays, which hardly see H and put it too near the atom that it is bonded to.", "Measured: volume 17.43 Å³/atom (293 K, diffraction)."], "structure": {"cell": {"a": 6.639, "b": 7.326, "c": 15.675, "alpha": 95.15, "beta": 98.36, "gamma": 103.97}, "sites": [["C", "2i", 0.0862, 0.5558, 0.3045], ["C", "2i", 0.0927, 0.5071, 0.114], ["C", "2i", 0.116, 0.5962, 0.8642], ["C", "2i", 0.2705, 0.0969, 0.3343], ["C", "2i", 0.2752, 0.5479, 0.2823], ["C", "2i", 0.3609, 0.695, 0.4437], ["C", "2i", 0.457, 0.0907, 0.312], ["C", "2i", 0.4595, 0.7718, 0.5262], ["H", "2i", 0.1068, 0.45, 0.049], ["H", "2i", 0.1111, 0.6599, 0.1171], ["H", "2i", 0.1311, 0.7481, 0.8677], ["H", "2i", 0.247, 0.5723, 0.909], ["S", "2i", 0.0901, 0.6525, 0.411], ["S", "2i", 0.1629, 0.5101, 0.7586], ["S", "2i", 0.2682, 0.1822, 0.4413], ["S", "2i", 0.3181, 0.4633, 0.1813], ["S", "2i", 0.3217, 0.8324, 0.6063], ["S", "2i", 0.4976, 0.6384, 0.363], ["I", "1a", 0, 0, 0], ["Br", "2i", 0.0106, 0.013, 0.2613], ["Br", "2i", 0.3588, 0.2277, 0.9641], ["Br", "2i", 0.4936, 0.9949, 0.2025]], "relaxed_in": "r²SCAN+rVV10", "before_relaxation": {"source": "a measured one from the Crystallography Open Database", "space_group": "P-1", "cell": {"a": 6.703, "b": 7.459, "c": 15.789, "alpha": 95.6, "beta": 98.47, "gamma": 104.2}, "sites": [["C", "2i", 0.0911, 0.557, 0.3063], ["C", "2i", 0.096, 0.5106, 0.1166], ["C", "2i", 0.1101, 0.5896, 0.8623], ["C", "2i", 0.2696, 0.0951, 0.3349], ["C", "2i", 0.2781, 0.5512, 0.2835], ["C", "2i", 0.3647, 0.6976, 0.4448], ["C", "2i", 0.4526, 0.0907, 0.3128], ["C", "2i", 0.4635, 0.7739, 0.526], ["H", "2i", 0.098, 0.4722, 0.0563], ["H", "2i", 0.1084, 0.6438, 0.1241], ["H", "2i", 0.1179, 0.7218, 0.8661], ["H", "2i", 0.2213, 0.5749, 0.9057], ["S", "2i", 0.0962, 0.653, 0.4119], ["S", "2i", 0.1562, 0.511, 0.7572], ["S", "2i", 0.2664, 0.178, 0.4415], ["S", "2i", 0.3198, 0.4676, 0.1827], ["S", "2i", 0.3269, 0.8318, 0.606], ["S", "2i", 0.4998, 0.6416, 0.3638], ["I", "1a", 0, 0, 0], ["Br", "2i", 0.0112, 0.01, 0.2615], ["Br", "2i", 0.3541, 0.2232, 0.9648], ["Br", "2i", 0.4905, 0.9998, 0.2034]]}}, "notes_on_the_results": {"notes": ["DFT reaches this structure both by itself and after a learned potential has taken the relaxation's first steps. No distortion of lower symmetry was looked for, except any that an order of spins or orbitals brings, so the crystal may be unstable against one.", "The strongest bonds, judged by their lengths, form separate C₈H₄S₆Br₂ and IBr₂ groups, and the shortest contact between those is H–H at 2.23 Å. That joins two of one kind of part, and not parts of different kinds. Between atoms other than H it is Br–Br at 3.35 Å.", "The formation energy is relative to graphite, H₂ molecules, orthorhombic S₈, solid I₂ and solid Br₂.", "No moments survive from a start with parallel spins.", "Its Fermi level lies about 0.2 eV below a gap of about 1.0 eV, with 1 hole between them for every 43 atoms."]}, "run_times": {"relaxation_and_ground_state": ["The learned potential PET-MAD, first guess at the structure, which DFT may not use (43 atoms): 20 s on 4 vCPUs (Intel Xeon).", "r²SCAN+rVV10 single point, 5 runs (43 atoms): from 18 s (50 k-points, light settings) to 1.8 min (140 k-points, spin-polarised) on 16 vCPUs, summing to 4.0 min.", "r²SCAN+rVV10 relaxation, 4 runs (43 atoms): from 18 s (24 k-points, 6 steps) to 2.1 min (50 k-points, 10 steps) on 16 vCPUs, summing to 4.0 min.", "r²SCAN+rVV10 single point with band energies (43 atoms, 72 k-points, bands at 190 k-points): 1.7 min on 16 vCPUs (Intel Xeon).", "r²SCAN+rVV10 single point with density of states (43 atoms, 30 k-points, 240-point k-mesh for the density of states): 24 s on 16 vCPUs (AMD EPYC).", "r²SCAN+rVV10+SOC single point with density of states (43 atoms, 30 k-points, 240-point k-mesh for the density of states): 3.6 min on 16 vCPUs (Intel Xeon).", "Together these used 3.7 vCPU-hours."]}}